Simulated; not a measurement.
{"formula": "PaGe3", "space_group": "Pm-3m", "property": "relaxed structure and formation energy", "method": {"name": "r²SCAN", "program": "dft", "known_error": "On compounds of Pa to Cm in our tests, with or without rVV10, it missed over 50 measured formation enthalpies by 0.07 to 0.08 eV per atom and 147 volumes by 2.2% on average. Its competing phases and elements may have used any of our builds. Put on one zero, their energies agreed within 0.13 meV per atom in nine of ten, but about one magnetic run in fifty ended in another state."}, "notes": ["A learned potential took the relaxation's first steps, and DFT finished it. No distortion of lower symmetry was looked for, except any that an order of spins or orbitals brings, so the crystal may be unstable against one.", "The values with spin–orbit coupling rest on a further run, with no atom moved. All the others leave it out. With Pa to Cm we haven't tested the coupling's effect on the formation energy against measurement, and it can differ much between functionals and between programs.", "The hull is built from a list of measured and predicted phases of these elements, in the same method. Most of those were relaxed by a learned potential and then loosely by DFT, which in a few left the potential's cell as it was.", "In our tests the cohesive energies of Th to Cm missed by up to 1 eV per atom.", "The states at the Fermi level are averaged over about 0.1 eV.", "Few compounds of Pa have been made, so a missing competing phase is likelier than usual.", "The relaxed crystal is itself among the listed phases, one from the Materials Project.", "Protactinium has no stable isotope, so this crystal is radioactive.", "DFT can miss strong correlation in the 5f bands of protactinium, so the real states at the Fermi level may be quite different."], "values": {"formation_energy_eV_per_atom": -0.409, "energy_above_hull_meV_per_atom": 0, "cohesive_energy_eV_per_atom": 4.91, "band_gap_eV": 0.0, "states_at_fermi_level_per_eV_per_atom": 0.64, "unenhanced_sommerfeld_coefficient_mJ_per_K2_per_mol_of_atoms": 1.5, "density_g_per_cm3": 9.68, "volume_Å3_per_atom": 19.25, "magnetic_order": "none", "formation_energy_with_spin_orbit_eV_per_atom": -0.413, "band_gap_with_spin_orbit_eV": 0.0, "states_at_fermi_level_with_spin_orbit_per_eV_per_atom": 0.65, "dimensions_of_bonding": 3, "is_polar": false, "nearest_neighbours_Å": {"Pa–Ge": 3.01}, "neighbours": {"Pa": "12 Ge at 3.01 Å [cuboctahedron]", "Ge": "4 Pa at 3.01 Å and 8 Ge at 3.01 Å [cuboctahedron]"}, "lowest_mixture_of_other_formulas": [{"formula": "PaGe2", "space_group": "Cmmm", "share_of_atoms": 0.75, "formation_energy_eV_per_atom": -0.488, "structure_is_by_analogy": true}, {"formula": "Ge", "share_of_atoms": 0.25}], "energy_above_that_mixture_meV_per_atom": -44}, "structure": {"cell": {"a": 4.254}, "sites": [["Pa", "1a", 0, 0, 0], ["Ge", "3c", 0, 0.5, 0.5]], "relaxed_in": "r²SCAN", "before_relaxation": {"source": "a calculated one from the Materials Project", "space_group": "Pm-3m", "cell": {"a": 4.253}, "sites": [["Pa", "1a", 0, 0, 0], ["Ge", "3c", 0, 0.5, 0.5]]}}, "notes_on_the_results": {"notes": ["The formation energy is relative to tetragonal Pa and diamond Ge.", "Learned potentials relaxed some other structures of this formula and put them higher, and DFT didn't calculate them. The nearest is in space group P6_3/mmc, and is estimated to lie about 120 meV per atom higher.", "No lower state came from starting with parallel or opposed spins."]}, "run_times": {"relaxation_and_ground_state": ["The learned potential PET-MAD, first guess at the structure, which DFT may not use (4 atoms): 12 s on 4 vCPUs (Intel Xeon).", "r²SCAN single point, 8 runs: from 2 s (4 atoms, 128 k-points, spin-polarised) to 6 s (8 atoms, 216 k-points, spin-polarised, light settings) on 4 vCPUs (AMD EPYC), summing to 28 s.", "r²SCAN relaxation, 2 runs (4 atoms): 4 s (500 k-points, 5 steps) and 7 s (2,916 k-points, 4 steps) on 4 vCPUs (AMD EPYC).", "r²SCAN single point with band energies (4 atoms, 9×9×9 k-mesh, bands at 118 k-points): 4 s on 4 vCPUs (AMD EPYC).", "r²SCAN single point with density of states (4 atoms, 2,048 k-points): 7 s on 4 vCPUs (AMD EPYC).", "r²SCAN+SOC single point with density of states (4 atoms, 2,048 k-points): 11 s on 16 vCPUs (Intel Xeon).", "Together these used 7.1 vCPU-minutes."]}}